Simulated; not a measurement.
{"formula": "Sr5CaSe6", "space_group": "C2/m", "property": "band gap", "method": {"name": "HSE06, without phonons or spin–orbit coupling, but for the values that name the coupling", "program": "dft", "known_error": "In our tests on 150 semiconductors to which it gave 1 to 4 eV, HSE06 missed the measured gap by 0.3 eV on average, and was up to about 1 eV too narrow in ionic ones."}, "notes": ["HSE06's band edges were sought on its k-mesh, at points where the ground state's bands lie at or near their edges, and where its own levels pointed to a narrower gap. So a place that symmetry doesn't fix is usually taken from those bands, and is only rough.", "The change that spin–orbit coupling makes to the gap is from HSE06 made self-consistent with it.", "In our tests on 16 gaps under 4 eV, HSE06 with the coupling was 0.2 eV narrower than measured on average, and it can be 1 eV narrower in an ionic crystal.", "Coordinates of k are in the reciprocal axes of the conventional cell."], "values": {"band_gap_eV": 3.04, "gap_type": "indirect", "valence_top_at": "Γ", "conduction_bottom_at": "zone-boundary point k = (0, 1, 0)", "least_direct_gap_eV": 3.59, "least_direct_gap_at": "near k = (0, 0.8, 0)", "band_gap_with_spin_orbit_eV": 2.9, "conduction_bottom_with_spin_orbit_at": "zone-boundary point k = (0.5, 0.5, −0.5)", "least_direct_gap_with_spin_orbit_eV": 3.53}, "structure": {"cell": {"a": 7.581, "b": 13.13, "c": 7.579, "beta": 109.49}, "sites": [["Sr", "2a", 0, 0, 0], ["Sr", "4g", 0, 0.3324, 0], ["Sr", "4h", 0, 0.1665, 0.5], ["Ca", "2d", 0, 0.5, 0.5], ["Se", "4i", 0.256, 0, 0.7455], ["Se", "8j", 0.2449, 0.3369, 0.7457]], "relaxed_in": "r²SCAN+rVV10", "starting_structure": "a calculated one from the Alexandria database"}, "ground_state": {"method": "r²SCAN+rVV10", "program": "dft", "energy_above_hull_meV_per_atom": 8, "band_gap_eV": 2.56, "magnetic_order": "none"}, "run_times": {"this_property": ["HSE06 single point with band energies, 3 runs (12 atoms): from 25 s (3×3×3 k-mesh, bands at 1 k-point) to 30 s (3×3×3 k-mesh, bands at 3 k-points) on 16 vCPUs (AMD EPYC), summing to 80 s.", "r²SCAN+SOC single point with band energies (12 atoms, 3×3×3 k-mesh, with a search for the band edges over many further k-points): 13 s on 16 vCPUs (AMD EPYC).", "HSE06+SOC single point with band energies (12 atoms, 18 k-points, bands at 3 k-points): 2.0 min on 32 vCPUs (AMD EPYC).", "r²SCAN single point, 2 runs (12 atoms): 10 s (3×3×3 k-mesh) and 26 s (5×5×5 k-mesh) on 4 vCPUs (AMD EPYC).", "r²SCAN single point with band energies (12 atoms, 3×3×3 k-mesh, bands at 77 k-points): 17 s on 16 vCPUs (AMD EPYC).", "r²SCAN single point with band energies (12 atoms, 3×3×3 k-mesh, bands at 27 k-points): 16 s on 4 vCPUs (AMD EPYC).", "Together these used 96 vCPU-minutes."]}}